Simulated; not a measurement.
{"formula": "RbK(OH)2", "space_group": "I4/m", "property": "refractive index and optical absorption", "method": {"name": "r²SCAN by independent particles, moved to HSE06's gap, without excitons, local fields, phonons or spin–orbit coupling", "program": "dft", "known_error": "In our tests on 54 crystals with direct gaps over 1.2 eV, it missed the refractive index measured below the gap by 3% on average, while Abbe numbers were about a quarter too high, and absorption near the edge was often only half the measured."}, "notes": ["The remaining notes are on the crystal's structure and ground state.", "The gap in r²SCAN is typically 20 to 30% too narrow, by our tests."], "values": {"refractive_index_at_long_wavelengths": 1.57, "electronic_permittivity": 2.46, "refractive_index_at_589_nm": 1.58, "birefringence_at_long_wavelengths": 0.008, "birefringence_at_589_nm": 0.007, "abbe_number": 56, "onset_of_direct_absorption_at_1_per_μm_eV": 5.9, "onset_above_band_gap_eV": 0.14, "onset_of_direct_absorption_at_10_per_μm_eV": 6.97, "direct_absorption_at_589_nm_per_μm": 0, "efficiency_of_an_ideal_solar_cell_0.5_μm_thick_by_direct_absorption_percent": 0.0}, "structure": {"cell": {"a": 6.761, "c": 7.449}, "sites": [["Rb", "4e", 0, 0, 0.2168], ["K", "4d", 0, 0.5, 0.25], ["O", "8h", 0.2207, 0.3187, 0], ["H", "8h", 0.2756, 0.6428, 0]], "relaxed_in": "r²SCAN", "starting_structure": "a calculated one, made by putting other elements into a structure from the Materials Project or the Crystallography Open Database and relaxing it with the learned potential PET-OMat"}, "ground_state": {"method": "r²SCAN", "program": "dft", "energy_above_hull_meV_per_atom": 27, "magnetic_order": "none"}, "notes_on_the_results": {"notes": ["Every transition is moved up by 1.00 eV, which makes the least direct gap 5.77 eV, as in HSE06. That is also its band gap, to within 0.02 eV.", "The transition across r²SCAN's least direct gap, at Γ, is forbidden or nearly so: its Kane energy 2|p|²/m is under 0.01 eV. The first transition at that point whose mean Kane energy is 1 eV or more lies 0.12 eV higher.", "The polarisations' onsets lie close together: their spread, from where one reaches 1 per μm to where all do, is 0.06 eV.", "Up to 13 eV, the mean ε₂, smoothed by 0.1 eV, has peaks of 3.1 at 8.6 eV and 1.4 at 10.8 eV.", "The onsets share the error of HSE06's gap. In our tests on crystals other than halides to which it gave 4 to 6 eV, HSE06 missed 14 measured band gaps by 0.4 eV on average, nearly always too narrow, and 28 edges of absorption by as much, either way."]}, "run_times": {"this_property": ["HSE06 single point with band energies (12 atoms, 3×3×3 k-mesh, bands at 5 k-points): 7 s on 16 vCPUs (AMD EPYC).", "r²SCAN single point with independent-particle optics (12 atoms, 96 k-points, 48-point k-mesh for the optics, 69 bands, k·p interpolation between the k-points): 27 s on 4 vCPUs (Intel Xeon).", "r²SCAN single point with independent-particle optics (12 atoms, 96 k-points, 1 k-point for the optics, 24 empty bands): 6 s on 4 vCPUs (Intel Xeon).", "Together these used 4.1 vCPU-minutes."]}}